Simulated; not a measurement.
{"formula": "LaV2Al20", "space_group": "Fd-3m", "property": "sound speeds, the Debye temperature, and rough estimates of the thermal conductivity", "method": {"name": "Christoffel's equation for sound, starting from the crystal as relaxed in vdW-DF2", "program": "VASP 6.6.1", "run_in": "vdW-DF2", "by_quantity": ["Debye temperature, longitudinal speed of sound, transverse speed of sound: vdW-DF2, from the elastic constants"], "in_general": "The elastic constants, from strained cells in the ground state's own method, give the speeds and the Debye temperature. Cahill's model gives the conductivity of a glass, and Slack's formula a rough one for the crystal, with no scattering calculated and the anharmonicity guessed from Poisson's ratio. In our test on 51 measured crystals, with r²SCAN's elastic constants, Slack's was typically off by a factor of 2.6, either way. The ground state's own program gives the stresses. Our own scripts fit the elastic constants to them, and apply the published formulas."}, "values": {"longitudinal_sound_speed_of_a_polycrystal_in_km/s": 6.65, "shear_sound_speed_of_a_polycrystal_in_km/s": 3.99, "Debye_mean_of_the_sound_speeds_in_km/s": 4.41, "highest_sound_speed_in_any_direction_in_km/s": 6.7, "lowest_sound_speed_in_any_direction_in_km/s": 3.9, "acoustic_impedance_of_a_polycrystal_in_MRayl": 21.4, "Debye_temperature_from_the_elastic_constants_in_K": 505, "least_lattice_thermal_conductivity_at_300_K_by_Cahill's_model_in_W/(m_K)": 1.03, "lattice_thermal_conductivity_at_300_K_by_Slack's_formula_in_W/(m_K)": null}, "structure": {"origin_choice": 2, "cell": {"a": 14.777}, "sites": [["La", "8a", 0.125, 0.125, 0.125], ["V", "16d", 0.5, 0.5, 0.5], ["Al", "16c", 0, 0, 0], ["Al", "48f", 0.4865, 0.125, 0.125], ["Al", "96g", 0.0583, 0.0583, 0.3262]], "relaxed_in": "vdW-DF2", "starting_structure": "a measured one from the Crystallography Open Database"}, "notes_on_the_results": {"notes": ["Sound, from the elastic constants by VASP's vdW-DF2: in a polycrystal 6.65 km/s lengthwise and 3.99 in shear, from a bulk modulus of 73.9 GPa, a shear modulus of 51.1 GPa and a density of 3.21 g/cm³. Its acoustic impedance is 21.4 MRayl.", "The three waves' speeds in km/s are 6.58, 4.05 and 4.05 along a. Over all directions they range from 3.90 to 6.70.", "Debye temperature: 505 K, from a mean speed of 4.41 km/s, which is over the single crystal's directions and weights the slowest waves most.", "Cahill's model gives 1.03 W/(m K) at 300 K for the conductivity that its lattice would have as a glass, which is roughly the least that it could have.", "In vdW-DF2 it is a metal, whose electrons carry and scatter heat, so Slack's estimate is left out."]}, "run_times": {"this_calculation": ["The learned potential PET-OMat, finite-difference Hessian to precondition DFT's relaxation, 2 runs (46 atoms): 14 s each on 4 vCPUs (Intel Xeon).", "VASP, vdW-DF2 relaxation in a fixed cell for the elastic constants, 2 runs (46 atoms, 6×6×6 k-mesh, 3 steps): 44 to 47 min each on 32 vCPUs (AMD EPYC).", "Together these used 49 vCPU-hours."]}}